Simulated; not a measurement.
{"material": "amorphous SiO₂/largely crystalline HfO₂ with an oxide layer of 75% Ga and 25% La", "family": "dipole layers between amorphous silica and largely crystalline hafnia", "design": {"dopant": "Ga", "codopant": "La", "share": 25}, "added_cations_1e14_per_cm2": {"Ga": 5.44, "La": 1.81}, "method": "Learned potentials made this structure. NEP89 quenched the two films, and PET-MAD relaxed them, and then, with every mass set to 25 u, melted the middle of the stack at 5000 K, held it at 3200 K for 4.5 ps, cooled it to 1400 K in 9 ps and then to 100 K, and relaxed it. r²SCAN at 500 eV (PAW, Γ point, dipole correction) then relaxed it for up to 12 steps, towards 0.12 eV/Å. Atoms tagged 0 stayed where the potentials put them, and those tagged 2 moved as one body. The undoped stacks' and crystalline oxides' values were calculated beforehand in the DFT code, with the same PAW files. A threshold shift is the vacuum step of a blank, which is the same stack with a layer of HfO₂, less this stack's.", "check_against_measurements": "This method missed its check: for six elements, differences between mean shifts were 0.32 V off, where 0.25 was allowed and predicting no change gives 0.44. That supports a large change's direction, and not its size. The other quantities are unchecked. No measured shift was compared for Ga.", "limits": "There is no silicon channel, gate metal or fixed charge, and the layer was put at the interface by hand. The potentials have no explicit long-range electrostatics. PET-MAD's energies favour large dipoles more than r²SCAN's do, so it probably exaggerates differences between layers. The slab's free faces can set its gap. The melt's height is fixed by an assumed volume for each oxide, which the added thickness mostly repeats.", "note": "This is one small glass. Its step scatters from glass to glass by 0.6 to 1.2 V, depending on the layer, so only the mean of many is a prediction. A state's shares are as the DFT code divides it among the atoms, and another division would give other shares.", "zero_of_the_shifts": "The blank only adds HfO₂ to HfO₂, which should shift nothing, yet its vacuum step lies 0.26 ± 0.05 V from that of the stack with no layer, for an unknown cause. So the zero of these shifts is unsure by about that much, and those from the blank were mostly more negative than the measured ones. This layer's mean shift is negative from the blank and positive from the stack with no layer, so the calculation doesn't show which way it moves a threshold.", "threshold_shift_of_all_cells_V": {"mean": -0.151, "standard_error": 0.07, "cells": 128, "mean_from_the_stack_with_no_layer": 0.114}, "r2SCAN": {"vacuum_step_hafnia_less_silica_eV": -0.508, "slab_gap_eV": 3.991, "highest_filled_state_shares": {"O": 0.95, "Si": 0.0, "Hf": 0.04, "Ga": 0.0, "La": 0.0}, "lowest_empty_state_shares": {"O": 0.43, "Si": 0.01, "Hf": 0.45, "Ga": 0.1, "La": 0.01}, "threshold_shift_V": -1.076, "largest_force_left_eV_per_angstrom": 0.069, "dopants": {"Ga": {"effective_coordination_number": 3.87, "oxygen_bond_angstrom": 1.852, "share_of_its_oxygens_on_Si": 0.22, "share_of_its_oxygens_on_Hf": 0.78}, "La": {"effective_coordination_number": 4.72, "oxygen_bond_angstrom": 2.37, "share_of_its_oxygens_on_Si": 0.09, "share_of_its_oxygens_on_Hf": 0.91}}, "Si_O_Si_bridges": 43, "oxygens_on_one_Si": 10, "O_O_bonds": 0}, "structure_from_the_learned_potentials": {"cell_angstrom": [10.5, 10.5, 29.0], "elements": "O O Si O O O O Si O O O Si O O O Si O Si Si O O O O O O O Si O Si Si O O O Si O O Si O Si O Si O O O O Si O O Si O Si O O O O Si O O Si O O Si Si O O Si Si O Si Si O O O Hf O Hf O Hf Hf Hf Hf Hf O O O O O Hf O O O O O O O Hf O Hf O Hf O Hf O O Hf O Hf O Hf O O O Hf O O O O Hf O O O O O Hf O Hf Hf O O O Hf O Hf O O O O Hf O Hf O O O O Ga Ga La O Ga O Ga O O O Ga O O O O O O O Ga La", "tags": "01110110011110011111010011011001010100000110011000001100011110110000110111122212122222121112121122212221112212111122212212121121121111112222212111111111111111111111", "positions_angstrom": [[8.967, 6.445, 8.33], [3.068, 7.488, 15.364], [0.561, 3.622, 13.862], [5.044, 6.408, 10.128], [9.405, 0.626, 8.216], [8.396, 5.98, 12.59], [9.192, 4.894, 10.39], [9.169, 3.607, 6.461], [5.308, 5.463, 5.502], [3.671, 2.205, 11.476], [7.514, 8.572, 12.708], [8.455, 7.519, 11.96], [3.26, 7.614, 11.462], [7.286, 8.563, 8.094], [1.901, 3.538, 7.743], [0.275, 9.57, 12.171], [8.292, 0.784, 10.526], [2.034, 4.36, 9.097], [9.468, 0.008, 9.712], [2.703, 9.543, 9.795], [4.008, 9.13, 7.583], [3.628, 4.645, 9.173], [6.119, 5.39, 7.935], [0.86, 5.498, 9.003], [4.37, 10.245, 11.586], [7.38, 1.031, 13.082], [3.455, 10.267, 8.578], [8.143, 3.204, 11.96], [3.093, 9.203, 11.323], [6.698, 5.622, 6.383], [3.082, 10.198, 5.421], [0.137, 0.044, 10.85], [2.336, 0.606, 7.754], [7.543, 1.704, 11.634], [7.866, 4.524, 6.036], [10.421, 4.427, 12.616], [9.377, 0.523, 6.589], [7.292, 7.122, 6.027], [1.704, 3.716, 6.14], [3.676, 7.601, 5.287], [1.979, 0.696, 6.16], [1.897, 9.51, 12.346], [5.19, 6.735, 12.862], [3.804, 6.419, 7.467], [4.608, 0.813, 9.101], [2.713, 3.496, 11.74], [6.078, 1.866, 10.976], [8.884, 2.026, 6.137], [8.414, 7.812, 9.004], [9.402, 3.874, 8.046], [4.685, 5.792, 8.658], [0.396, 0.261, 6.012], [1.707, 3.557, 10.475], [9.343, 4.378, 18.179], [2.661, 4.949, 5.578], [9.754, 5.168, 8.951], [0.123, 4.007, 5.779], [1.134, 4.733, 14.93], [0.63, 1.864, 18.258], [3.492, 4.927, 11.911], [7.852, 7.399, 10.46], [7.172, 8.71, 6.46], [8.977, 4.596, 11.926], [1.965, 3.02, 13.159], [8.358, 9.813, 6.091], [4.127, 9.036, 5.966], [3.829, 6.07, 5.884], [2.122, 2.226, 5.584], [4.285, 6.364, 11.598], [4.684, 1.144, 10.73], [5.762, 9.239, 5.794], [9.518, 8.929, 9.316], [8.688, 7.953, 15.378], [7.798, 1.923, 14.858], [0.508, 9.625, 19.952], [3.943, 9.389, 22.178], [0.441, 5.508, 23.658], [2.19, 1.552, 23.281], [2.584, 5.581, 16.107], [7.438, 4.145, 22.188], [5.488, 5.242, 19.564], [2.191, 6.804, 23.286], [9.181, 5.555, 21.706], [7.443, 7.953, 23.713], [9.179, 0.304, 21.695], [0.441, 7.95, 23.709], [3.979, 9.537, 20.107], [0.44, 4.142, 22.183], [3.872, 3.277, 16.209], [4.135, 6.821, 19.846], [0.66, 8.759, 16.113], [5.694, 8.274, 21.897], [1.807, 1.957, 19.449], [2.19, 5.554, 21.703], [6.491, 6.833, 18.758], [2.238, 5.932, 19.576], [7.438, 2.7, 23.71], [7.44, 9.391, 22.178], [9.187, 3.028, 21.894], [0.25, 8.453, 18.18], [9.19, 8.274, 21.894], [0.44, 9.39, 22.18], [7.435, 0.258, 23.652], [0.64, 4.576, 20.042], [5.883, 4.247, 16.052], [0.565, 7.08, 19.742], [9.186, 1.554, 23.28], [5.689, 3.028, 21.897], [2.307, 10.451, 19.415], [5.692, 5.557, 21.704], [5.915, 9.222, 17.818], [9.557, 1.783, 18.8], [9.527, 5.704, 19.634], [9.138, 6.954, 17.991], [3.942, 0.255, 23.651], [2.192, 3.025, 21.891], [0.441, 2.698, 23.704], [7.414, 7.826, 17.091], [5.688, 0.305, 21.693], [3.941, 7.949, 23.708], [7.47, 4.461, 20.018], [2.191, 8.275, 21.894], [7.841, 3.248, 16.474], [5.692, 6.804, 23.291], [4.568, 5.568, 15.36], [7.834, 3.074, 18.473], [5.689, 1.551, 23.281], [1.168, 6.336, 17.312], [3.799, 4.11, 20.042], [0.433, 0.257, 23.651], [5.563, 8.449, 19.638], [2.378, 8.797, 18.081], [3.256, 3.009, 18.188], [8.26, 10.468, 15.337], [0.974, 0.376, 17.719], [7.374, 9.288, 20.114], [7.438, 5.508, 23.668], [9.19, 6.805, 23.29], [3.938, 2.697, 23.71], [3.941, 4.141, 22.185], [2.188, 0.302, 21.698], [7.139, 5.888, 16.335], [3.941, 5.507, 23.66], [5.802, 3.782, 18.118], [9.858, 9.494, 15.165], [5.68, 0.566, 17.605], [9.501, 5.363, 16.143], [4.037, 1.142, 18.261], [7.392, 9.057, 14.392], [10.007, 8.114, 11.963], [8.527, 0.068, 19.282], [3.323, 5.145, 17.947], [7.083, 1.196, 18.727], [8.912, 9.399, 17.898], [4.795, 7.21, 14.577], [9.822, 2.824, 14.555], [3.277, 10.448, 15.404], [10.242, 10.195, 13.54], [1.311, 3.046, 17.355], [6.035, 1.198, 15.927], [6.264, 3.234, 14.395], [6.016, 8.338, 15.345], [2.498, 9.074, 16.215], [4.176, 1.627, 14.505]]}, "structure_after_r2SCAN": {"cell_angstrom": [10.5, 10.5, 29.0], "elements": "O O Si O O O O Si O O O Si O O O Si O Si Si O O O O O O O Si O Si Si O O O Si O O Si O Si O Si O O O O Si O O Si O Si O O O O Si O O Si O O Si Si O O Si Si O Si Si O O O Hf O Hf O Hf Hf Hf Hf Hf O O O O O Hf O O O O O O O Hf O Hf O Hf O Hf O O Hf O Hf O Hf O O O Hf O O O O Hf O O O O O Hf O Hf Hf O O O Hf O Hf O O O O Hf O Hf O O O O Ga Ga La O Ga O Ga O O O Ga O O O O O O O Ga La", "tags": "01110110011110011111010011011001010100000110011000001100011110110000110111122212122222121112121122212221112212111122212212121121121111112222212111111111111111111111", "positions_angstrom": [[8.967, 6.445, 8.33], [3.392, 7.497, 15.234], [0.771, 3.557, 13.845], [5.082, 6.4, 10.111], [9.405, 0.626, 8.216], [8.465, 5.954, 12.567], [9.274, 4.851, 10.412], [9.169, 3.607, 6.461], [5.308, 5.463, 5.502], [3.794, 2.257, 11.361], [7.636, 8.548, 12.748], [8.529, 7.495, 11.952], [3.434, 7.631, 11.563], [7.286, 8.563, 8.094], [1.901, 3.538, 7.743], [0.354, 9.528, 12.097], [8.382, 0.708, 10.586], [2.035, 4.369, 9.093], [9.525, -0.025, 9.694], [2.784, 9.487, 9.808], [4.008, 9.13, 7.583], [3.629, 4.649, 9.161], [6.119, 5.39, 7.935], [0.86, 5.498, 9.003], [4.442, 10.271, 11.591], [7.421, 0.998, 13.13], [3.455, 10.267, 8.578], [8.295, 3.133, 11.991], [3.194, 9.196, 11.345], [6.698, 5.622, 6.383], [3.082, 10.198, 5.421], [0.249, -0.007, 10.764], [2.336, 0.606, 7.754], [7.636, 1.649, 11.677], [7.866, 4.524, 6.036], [10.502, 4.447, 12.722], [9.377, 0.523, 6.589], [7.292, 7.122, 6.027], [1.704, 3.716, 6.14], [3.676, 7.601, 5.287], [1.979, 0.696, 6.16], [1.962, 9.472, 12.328], [5.396, 6.597, 12.858], [3.804, 6.419, 7.467], [4.608, 0.813, 9.101], [2.814, 3.496, 11.68], [6.188, 1.819, 10.975], [8.884, 2.026, 6.137], [8.414, 7.812, 9.004], [9.402, 3.874, 8.046], [4.685, 5.792, 8.658], [0.396, 0.261, 6.012], [1.741, 3.562, 10.47], [9.849, 4.309, 18.176], [2.661, 4.949, 5.578], [9.754, 5.168, 8.951], [0.123, 4.007, 5.779], [1.456, 4.597, 14.914], [1.029, 1.715, 18.353], [3.571, 4.928, 11.898], [7.871, 7.412, 10.467], [7.172, 8.71, 6.46], [9.081, 4.563, 11.958], [2.096, 2.952, 13.063], [8.358, 9.813, 6.091], [4.127, 9.036, 5.966], [3.829, 6.07, 5.884], [2.122, 2.226, 5.584], [4.415, 6.345, 11.626], [4.773, 1.141, 10.708], [5.762, 9.239, 5.794], [9.549, 8.906, 9.265], [9.056, 7.944, 15.368], [8.105, 1.899, 14.861], [1.11, 9.388, 20.031], [4.519, 9.285, 22.257], [1.017, 5.404, 23.737], [2.766, 1.448, 23.36], [2.825, 5.635, 16.038], [8.014, 4.041, 22.267], [6.09, 5.191, 19.678], [2.767, 6.701, 23.365], [9.757, 5.451, 21.786], [8.019, 7.849, 23.792], [9.754, 0.2, 21.774], [1.016, 7.846, 23.788], [4.485, 9.436, 20.169], [1.016, 4.038, 22.262], [4.322, 3.213, 16.315], [4.7, 6.739, 19.893], [1.075, 9.001, 16.038], [6.269, 8.171, 21.976], [2.202, 1.84, 19.532], [2.766, 5.45, 21.782], [6.999, 6.792, 18.829], [2.83, 5.861, 19.768], [8.014, 2.596, 23.79], [8.016, 9.287, 22.257], [9.763, 2.924, 21.974], [0.728, 8.419, 18.084], [9.766, 8.171, 21.973], [1.015, 9.286, 22.259], [8.011, 0.154, 23.732], [1.17, 4.48, 20.14], [6.253, 4.257, 16.105], [1.158, 6.905, 19.51], [9.762, 1.45, 23.36], [6.265, 2.924, 21.976], [2.798, 10.336, 19.466], [6.268, 5.453, 21.784], [6.392, 9.204, 17.881], [9.942, 1.687, 18.847], [10.078, 5.59, 19.655], [9.541, 6.914, 18.065], [4.518, 0.151, 23.73], [2.768, 2.921, 21.971], [1.017, 2.594, 23.783], [7.852, 7.791, 17.132], [6.264, 0.201, 21.772], [4.517, 7.845, 23.788], [8.039, 4.365, 20.082], [2.767, 8.171, 21.973], [8.234, 3.217, 16.464], [6.268, 6.7, 23.37], [4.894, 5.578, 15.494], [8.299, 3.043, 18.451], [6.264, 1.447, 23.36], [1.307, 6.559, 16.817], [4.335, 4.096, 20.038], [1.008, 0.153, 23.73], [6.09, 8.41, 19.696], [2.873, 8.74, 17.992], [3.575, 2.969, 18.207], [8.554, 10.457, 15.356], [1.342, 0.211, 17.878], [7.912, 9.242, 20.163], [8.013, 5.404, 23.748], [9.765, 6.701, 23.369], [4.513, 2.593, 23.79], [4.517, 4.037, 22.264], [2.764, 0.198, 21.777], [7.524, 5.884, 16.347], [4.516, 5.403, 23.739], [6.311, 3.851, 18.163], [10.167, 9.512, 15.132], [6.034, 0.537, 17.603], [9.846, 5.387, 16.103], [4.422, 1.096, 18.315], [7.682, 9.049, 14.437], [10.088, 8.07, 11.884], [8.868, 0.012, 19.165], [3.288, 5.089, 17.942], [7.468, 1.183, 18.673], [9.344, 9.358, 17.826], [5.14, 7.162, 14.58], [10.106, 2.674, 14.528], [3.742, 10.449, 15.348], [10.287, 10.172, 13.439], [1.682, 2.825, 17.365], [6.38, 1.199, 15.943], [6.599, 3.271, 14.427], [6.343, 8.277, 15.393], [2.924, 9.082, 16.133], [4.569, 1.67, 14.486]]}, "run_times": ["melt and quench of 2 cells with the learned potential PET-MAD, 64 runs (164 atoms): 2,254 to 5,695 s each on 4 vCPUs (AMD EPYC, Intel Xeon).", "r²SCAN relaxation, 128 runs (164 atoms): 129 to 1,368 s each on 16 vCPUs (AMD EPYC, Intel Xeon).", "HSE06 single point, 4 runs (164 atoms): 398 to 776 s each on 16 vCPUs (AMD EPYC)."]}